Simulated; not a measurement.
{"formula": "BaYPt2P2", "space_group": "P-3m1", "property": "relaxed structure and formation energy", "method": {"name": "r²SCAN", "program": "our DFT code", "known_error": "On compounds other than oxides and halides in our tests, it missed measured formation enthalpies by 0.06 eV per atom and volumes by 1.6% on average. Its competing phases and elements may have used any of our builds. Put on one zero, their energies agreed within 0.13 meV per atom in nine of ten, but about one magnetic run in fifty ended in another state."}, "notes": ["The values with spin–orbit coupling rest on a further run, with no atom moved. All the others leave it out. In our tests on six compounds, our DFT code and VASP differed by 0.01 eV per atom on average in the coupling's effect on the formation energy.", "The hull is built from a list of measured and predicted phases of these elements, in the same method. Most of those were relaxed by a learned potential and then loosely by DFT, which in a few left the potential's cell as it was.", "In our tests the cohesive energies of 22 transition metals missed by 0.4 eV per atom on average, and a compound carries its elements' errors in proportion.", "The states at the Fermi level are averaged over about 0.1 eV.", "Our list of phases has no other structure of this formula, so none was compared."], "structure": {"cell": {"a": 4.148, "c": 8.675}, "sites": [["Ba", "1a", 0, 0, 0], ["Y", "1b", 0, 0, 0.5], ["Pt", "2d", "1/3", "2/3", 0.2824], ["P", "2d", "1/3", "2/3", 0.723]], "relaxed_in": "r²SCAN", "before_relaxation": {"source": "a guess, made by putting other elements into a structure that a learned potential had relaxed, and scaling its cell", "space_group": "P-3m1", "cell": {"a": 4.211, "c": 8.469}, "sites": [["Ba", "1a", 0, 0, 0], ["Y", "1b", 0, 0, 0.5], ["Pt", "2d", "1/3", "2/3", 0.2434], ["P", "2d", "1/3", "2/3", 0.746]]}}, "values": {"formation_energy_eV_per_atom": -1.371, "energy_above_hull_meV_per_atom": 16, "cohesive_energy_eV_per_atom": 5.42, "band_gap_eV": 0.0, "states_at_fermi_level_per_eV_per_atom": 0.19, "unenhanced_sommerfeld_coefficient_mJ_per_K2_per_mol_of_atoms": 0.45, "density_g_per_cm3": 8.72, "volume_Å3_per_atom": 21.54, "magnetic_order": "none", "formation_energy_with_spin_orbit_eV_per_atom": -1.357, "band_gap_with_spin_orbit_eV": 0.0, "states_at_fermi_level_with_spin_orbit_per_eV_per_atom": 0.2, "dimensions_of_bonding": 3, "is_polar": false, "nearest_neighbours_Å": {"Pt–P": 2.4, "Y–Pt": 3.05, "Ba–P": 3.39}, "neighbours": {"Ba": "6 P at 3.39 Å [BaP₆ octahedron, angles 75 to 105°]", "Y": "6 Pt at 3.05 Å and 6 P at 3.08 Å [YP₆ octahedron, angles 85 to 95°]", "Pt": "3 P at 2.40 Å and 3 Y at 3.05 Å [PtP₃ trigonal plane]", "P": "3 Pt at 2.40 Å, 3 Y at 3.08 Å and 3 Ba at 3.39 Å"}, "shortest_distances_of_other_pairs_Å": {"Ba–Pt": 3.43}, "lowest_mixture_of_other_formulas": [{"formula": "BaPtP", "space_group": "P2_13", "share_of_atoms": 0.5, "formation_energy_eV_per_atom": -1.257, "structure_is_from": "the Materials Project"}, {"formula": "YPtP", "space_group": "P-6m2", "share_of_atoms": 0.5, "formation_energy_eV_per_atom": -1.518, "structure_is_from": "the Materials Project"}], "energy_above_that_mixture_meV_per_atom": 16}, "notes_on_the_results": {"notes": ["DFT reaches this structure both by itself and after a learned potential has taken the relaxation's first steps. No distortion of lower symmetry was looked for, except any that an order of spins or orbitals brings, so the crystal may be unstable against one.", "Through its 6 P, Ba shares faces with 2 Y, edges with 6 Ba and 6 Pt, and corners with 12 Y and 6 Pt. Through its 6 P, Y shares faces with 2 Ba, edges with 6 Y and 6 Pt, and corners with 12 Ba and 6 Pt. Through its 3 P, Pt shares edges with 3 Ba and 3 Y, and corners with 3 Ba, 3 Y and 6 Pt (Pt–P–Pt 120°).", "The formation energy is relative to bcc Ba, hcp Y (ferromagnetic in r²SCAN, unlike the real metal; the moments lower that metal by about 40 meV per Y atom), fcc Pt and black P (measured enthalpies usually start from red P or else from white P, which lies higher).", "No lower state came from starting with parallel spins."]}, "run_times": {"relaxation_and_ground_state": ["The learned potential PET-MAD, first guess at the structure, which DFT may not use (6 atoms): 15 s on 4 vCPUs (AMD EPYC).", "Our DFT code, r²SCAN single point, 6 runs (6 atoms): from 7 s (300 k-points, light settings) to 14 s (882 k-points) on 4 vCPUs (AMD EPYC), summing to 63 s.", "Our DFT code, r²SCAN relaxation, 2 runs (6 atoms, 5 steps): 15 s (196 k-points) and 16 s (375 k-points) on 4 vCPUs (AMD EPYC).", "Our DFT code, r²SCAN single point with band energies (6 atoms, 450 k-points, bands at 212 k-points): 22 s on 4 vCPUs (AMD EPYC).", "Our DFT code, r²SCAN single point with density of states (6 atoms, 196 k-points, 1,568-point k-mesh for the density of states): 10 s on 4 vCPUs (AMD EPYC).", "Our DFT code, r²SCAN+SOC single point with density of states (6 atoms, 196 k-points, 1,568-point k-mesh for the density of states): 19 s on 16 vCPUs (AMD EPYC).", "Together these used 14 vCPU-minutes."]}}